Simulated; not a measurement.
{"material": "amorphous Hf₀.₅Y₀.₅O₁.₀₇N₀.₄₆ on GaN", "family": "amorphous insulators on GaN and silicon carbide", "design": {"channel": "GaN", "host": "Y", "guest": "Hf", "share": 0.5, "nitrogen": 0.3}, "what": "one periodic stack of amorphous Hf₀.₅Y₀.₅O₁.₀₇N₀.₄₆ and GaN(0001), with two interfaces", "formula": "Ga120Hf21Y21H18N141O51", "method": "Quenched from the melt with the learned potential PET-MAD, and partly relaxed in r²SCAN with the channel's inner planes held. The barriers use this stack's line-up, HSE06 edges for the channel, and dielectric-dependent PBE0 edges for the vibrating glass. The channel is two mirrored halves, whose backs are capped with hydrogen and face each other across a gap.", "check_against_measurements": {"summary": "Barriers for holes were compared with 18 photoemission values from three groups, mostly of simple oxides on GaN. A change of insulator within one group's values was 0.63 eV off, against 1.03 eV for predicting no change, but among the metal oxides alone it was hardly better than predicting no change. Barriers for electrons failed the same check (1.6 eV off, no better than no change), and oxynitrides, the interface's own dipole and the other properties are unchecked.", "properties": {"barrier for holes": {"bar": "missed, with an error in a change of 0.63 eV, where 0.5 was allowed and predicting no change gives 1.03", "least_change_taken_as_resolved": "0.65 eV"}}, "failed": {"barrier for electrons": "an error in a change of 1.63 eV, against a bar of 0.50 and 1.60 for predicting no change"}}, "known_limit": "Against 12 measured cases on GaN and SiC, ten of this method's conduction edges were within about 0.8 eV, as often high as low. MgO's was about 3 eV too low, and that of an oxide of Al and Ti 1.5 eV too high. So a change in the barrier for electrons between insulators was no better than predicting none.", "caveats": ["By our own rule, a cell is partly crystallised if its cations' strongest Bragg peak is over half a perfect crystal's. Glassy ones have 0.15 to 0.4 of it, and some lie between.", "The hybrid's gaps of these glasses can miss those of real films by about 2 eV either way. Silica's is 9.9 eV against a measured 8.9 (Afanas'ev and Stesmans, 2000), and MgO's barriers on GaN are 2.3 eV for holes and 0.1 for electrons, against a measured 1.2 and 2.8 (Supardan and colleagues, 2019)."], "against_photoemission": "This very pair wasn't compared. In the check's HfO₂ on GaN, the barrier for holes is 0.31 eV above the median of 2 series of measurements (whose values span 1.3 eV). Nitrogen moves the valence edge, and this design may miss by another amount.", "quench_ps": 13.8, "partly_crystallised": false, "strongest_bragg_peak_of_the_cations": 0.353, "barriers_ev": {"electrons": 2.292, "holes": -1.267}, "r2scan_gap_at_one_k_point_ev": 0.388, "largest_force_left_ev_angstrom": 0.128, "structure_from_learned_potential": {"lattice_angstrom": [[9.567, 5.524, 0.0], [-9.567, 5.524, 0.0], [0.0, 0.0, 47.376]], "sites_fractional": [["Ga", 0.0019, 0.501, 0.5936], ["Ga", 0.1727, 0.8272, 0.5937], ["Ga", 0.9998, 0.9979, 0.5848], ["Ga", 0.1673, 0.3327, 0.5912], ["Ga", 0.3465, 0.6572, 0.5916], ["Ga", 0.3408, 0.1701, 0.5922], ["Ga", 0.5011, 0.5167, 0.5942], ["Ga", 0.6712, 0.8401, 0.5938], ["Ga", 0.5006, 0.0068, 0.5851], ["Ga", 0.6675, 0.3682, 0.5941], ["Ga", 0.8156, 0.6542, 0.5934], ["Ga", 0.84, 0.1732, 0.5956], ["N", 0.1748, 0.6627, 0.5799], ["N", 0.3294, 0.9968, 0.5773], ["N", 0.1685, 0.1641, 0.5785], ["N", 0.3303, 0.4908, 0.5759], ["N", 0.5058, 0.841, 0.5789], ["N", 0.4982, 0.3442, 0.5781], ["N", 0.6668, 0.677, 0.5776], ["N", 0.8358, 0.0072, 0.5785], ["N", 0.6695, 0.1809, 0.5839], ["N", 0.8418, 0.5059, 0.5775], ["N", 0.9974, 0.826, 0.5822], ["N", 1.0, 0.3345, 0.5792], ["Ga", 0.1676, 0.665, 0.5382], ["Ga", 0.3309, 0.9995, 0.5363], ["Ga", 0.169, 0.1688, 0.5367], ["Ga", 0.3337, 0.4986, 0.5362], ["Ga", 0.5006, 0.8321, 0.5368], ["Ga", 0.5001, 0.3357, 0.5375], ["Ga", 0.6659, 0.667, 0.5372], ["Ga", 0.8313, 0.0006, 0.5369], ["Ga", 0.6696, 0.1713, 0.5377], ["Ga", 0.8348, 0.5005, 0.5371], ["Ga", 0.9992, 0.8296, 0.5375], ["Ga", 0.0004, 0.3342, 0.5379], ["N", 0.0, 0.5, 0.5239], ["N", 0.1667, 0.8333, 0.5239], ["N", 0.0, 0.0, 0.5239], ["N", 0.1667, 0.3333, 0.5239], ["N", 0.3333, 0.6667, 0.5239], ["N", 0.3333, 0.1667, 0.5239], ["N", 0.5, 0.5, 0.5239], ["N", 0.6667, 0.8333, 0.5239], ["N", 0.5, 0.0, 0.5239], ["N", 0.6667, 0.3333, 0.5239], ["N", 0.8333, 0.6667, 0.5239], ["N", 0.8333, 0.1667, 0.5239], ["Ga", 0.0, 0.5, 0.4826], ["Ga", 0.1667, 0.8333, 0.4826], ["Ga", 0.0, 0.0, 0.4826], ["Ga", 0.1667, 0.3333, 0.4826], ["Ga", 0.3333, 0.6667, 0.4826], ["Ga", 0.3333, 0.1667, 0.4826], ["Ga", 0.5, 0.5, 0.4826], ["Ga", 0.6667, 0.8333, 0.4826], ["Ga", 0.5, 0.0, 0.4826], ["Ga", 0.6667, 0.3333, 0.4826], ["Ga", 0.8333, 0.6667, 0.4826], ["Ga", 0.8333, 0.1667, 0.4826], ["N", 0.1667, 0.6667, 0.4691], ["N", 0.3333, 1.0, 0.4691], ["N", 0.1667, 0.1667, 0.4691], ["N", 0.3333, 0.5, 0.4691], ["N", 0.5, 0.8333, 0.4691], ["N", 0.5, 0.3333, 0.4691], ["N", 0.6667, 0.6667, 0.4691], ["N", 0.8333, 1.0, 0.4691], ["N", 0.6667, 0.1667, 0.4691], ["N", 0.8333, 0.5, 0.4691], ["N", 0.0, 0.8333, 0.4691], ["N", 1.0, 0.3333, 0.4691], ["Ga", 0.1667, 0.6667, 0.4278], ["Ga", 0.3333, 1.0, 0.4278], ["Ga", 0.1667, 0.1667, 0.4278], ["Ga", 0.3333, 0.5, 0.4278], ["Ga", 0.5, 0.8333, 0.4278], ["Ga", 0.5, 0.3333, 0.4278], ["Ga", 0.6667, 0.6667, 0.4278], ["Ga", 0.8333, 1.0, 0.4278], ["Ga", 0.6667, 0.1667, 0.4278], ["Ga", 0.8333, 0.5, 0.4278], ["Ga", 0.0, 0.8333, 0.4278], ["Ga", 1.0, 0.3333, 0.4278], ["N", 0.0, 0.5, 0.4143], ["N", 0.1667, 0.8333, 0.4143], ["N", 0.0, 0.0, 0.4143], ["N", 0.1667, 0.3333, 0.4143], ["N", 0.3333, 0.6667, 0.4143], ["N", 0.3333, 0.1667, 0.4143], ["N", 0.5, 0.5, 0.4143], ["N", 0.6667, 0.8333, 0.4143], ["N", 0.5, 0.0, 0.4143], ["N", 0.6667, 0.3333, 0.4143], ["N", 0.8333, 0.6667, 0.4143], ["N", 0.8333, 0.1667, 0.4143], ["Ga", 0.0, 0.5, 0.3729], ["Ga", 0.1667, 0.8333, 0.3729], ["Ga", 0.0, 0.0, 0.3729], ["Ga", 0.1667, 0.3333, 0.3729], ["Ga", 0.3333, 0.6667, 0.3729], ["Ga", 0.3333, 0.1667, 0.3729], ["Ga", 0.5, 0.5, 0.3729], ["Ga", 0.6667, 0.8333, 0.3729], ["Ga", 0.5, 0.0, 0.3729], ["Ga", 0.6667, 0.3333, 0.3729], ["Ga", 0.8333, 0.6667, 0.3729], ["Ga", 0.8333, 0.1667, 0.3729], ["N", 0.1667, 0.6667, 0.3594], ["N", 0.3333, 1.0, 0.3594], ["N", 0.1667, 0.1667, 0.3594], ["N", 0.3333, 0.5, 0.3594], ["N", 0.5, 0.8333, 0.3594], ["N", 0.5, 0.3333, 0.3594], ["N", 0.6667, 0.6667, 0.3594], ["N", 0.8333, 1.0, 0.3594], ["N", 0.6667, 0.1667, 0.3594], ["N", 0.8333, 0.5, 0.3594], ["N", 0.0, 0.8333, 0.3594], ["N", 1.0, 0.3333, 0.3594], ["H", 0.3333, 1.0, 0.3379], ["H", 0.1667, 0.1667, 0.3379], ["H", 0.3333, 0.5, 0.3379], ["H", 0.5, 0.8333, 0.3379], ["H", 0.6667, 0.6667, 0.3379], ["H", 0.6667, 0.1667, 0.3379], ["H", 0.8333, 0.5, 0.3379], ["H", 0.0, 0.8333, 0.3379], ["H", 1.0, 0.3333, 0.3379], ["Ga", 0.9947, 0.4942, 0.996], ["Ga", 0.1652, 0.8344, 0.0066], ["Ga", 0.996, 0.0014, 0.0073], ["Ga", 0.1608, 0.3327, 0.0001], ["Ga", 0.3322, 0.6661, 0.0071], ["Ga", 0.3287, 0.1702, 0.9957], ["Ga", 0.4961, 0.4994, 0.0004], ["Ga", 0.6618, 0.8291, 0.9986], ["Ga", 0.5, 0.0024, 0.9999], ["Ga", 0.6625, 0.3338, 0.9999], ["Ga", 0.8254, 0.6611, 0.997], ["Ga", 0.8307, 0.1713, 0.0038], ["N", 0.1623, 0.6649, 0.0125], ["N", 0.3314, 0.0028, 0.0124], ["N", 0.1649, 0.1667, 0.0136], ["N", 0.3283, 0.4979, 0.0143], ["N", 0.4977, 0.835, 0.0138], ["N", 0.4939, 0.3317, 0.0132], ["N", 0.6641, 0.666, 0.0137], ["N", 0.8276, 0.9978, 0.0141], ["N", 0.6606, 0.1673, 0.0148], ["N", 0.8325, 0.5001, 0.0126], ["N", 0.9952, 0.8311, 0.0126], ["N", 0.9998, 0.3368, 0.0148], ["Ga", 0.1641, 0.664, 0.056], ["Ga", 0.3356, 0.0032, 0.055], ["Ga", 0.1691, 0.1687, 0.0554], ["Ga", 0.3333, 0.4981, 0.0559], ["Ga", 0.5019, 0.8354, 0.0556], ["Ga", 0.4998, 0.3332, 0.0543], ["Ga", 0.6666, 0.6663, 0.0545], ["Ga", 0.8308, 0.9994, 0.056], ["Ga", 0.6657, 0.1678, 0.0555], ["Ga", 0.8331, 0.4995, 0.0539], ["Ga", 0.9972, 0.831, 0.0562], ["Ga", 0.0007, 0.3348, 0.0553], ["N", 0.0, 0.5, 0.0683], ["N", 0.1667, 0.8333, 0.0683], ["N", 0.0, 0.0, 0.0683], ["N", 0.1667, 0.3333, 0.0683], ["N", 0.3333, 0.6667, 0.0683], ["N", 0.3333, 0.1667, 0.0683], ["N", 0.5, 0.5, 0.0683], ["N", 0.6667, 0.8333, 0.0683], ["N", 0.5, 0.0, 0.0683], ["N", 0.6667, 0.3333, 0.0683], ["N", 0.8333, 0.6667, 0.0683], ["N", 0.8333, 0.1667, 0.0683], ["Ga", 0.0, 0.5, 0.1096], ["Ga", 0.1667, 0.8333, 0.1096], ["Ga", 0.0, 0.0, 0.1096], ["Ga", 0.1667, 0.3333, 0.1096], ["Ga", 0.3333, 0.6667, 0.1096], ["Ga", 0.3333, 0.1667, 0.1096], ["Ga", 0.5, 0.5, 0.1096], ["Ga", 0.6667, 0.8333, 0.1096], ["Ga", 0.5, 0.0, 0.1096], ["Ga", 0.6667, 0.3333, 0.1096], ["Ga", 0.8333, 0.6667, 0.1096], ["Ga", 0.8333, 0.1667, 0.1096], ["N", 0.1667, 0.6667, 0.1232], ["N", 0.3333, 1.0, 0.1232], ["N", 0.1667, 0.1667, 0.1232], ["N", 0.3333, 0.5, 0.1232], ["N", 0.5, 0.8333, 0.1232], ["N", 0.5, 0.3333, 0.1232], ["N", 0.6667, 0.6667, 0.1232], ["N", 0.8333, 1.0, 0.1232], ["N", 0.6667, 0.1667, 0.1232], ["N", 0.8333, 0.5, 0.1232], ["N", 0.0, 0.8333, 0.1232], ["N", 1.0, 0.3333, 0.1232], ["Ga", 0.1667, 0.6667, 0.1645], ["Ga", 0.3333, 1.0, 0.1645], ["Ga", 0.1667, 0.1667, 0.1645], ["Ga", 0.3333, 0.5, 0.1645], ["Ga", 0.5, 0.8333, 0.1645], ["Ga", 0.5, 0.3333, 0.1645], ["Ga", 0.6667, 0.6667, 0.1645], ["Ga", 0.8333, 1.0, 0.1645], ["Ga", 0.6667, 0.1667, 0.1645], ["Ga", 0.8333, 0.5, 0.1645], ["Ga", 0.0, 0.8333, 0.1645], ["Ga", 1.0, 0.3333, 0.1645], ["N", 0.0, 0.5, 0.178], ["N", 0.1667, 0.8333, 0.178], ["N", 0.0, 0.0, 0.178], ["N", 0.1667, 0.3333, 0.178], ["N", 0.3333, 0.6667, 0.178], ["N", 0.3333, 0.1667, 0.178], ["N", 0.5, 0.5, 0.178], ["N", 0.6667, 0.8333, 0.178], ["N", 0.5, 0.0, 0.178], ["N", 0.6667, 0.3333, 0.178], ["N", 0.8333, 0.6667, 0.178], ["N", 0.8333, 0.1667, 0.178], ["Ga", 0.0, 0.5, 0.2193], ["Ga", 0.1667, 0.8333, 0.2193], ["Ga", 0.0, 0.0, 0.2193], ["Ga", 0.1667, 0.3333, 0.2193], ["Ga", 0.3333, 0.6667, 0.2193], ["Ga", 0.3333, 0.1667, 0.2193], ["Ga", 0.5, 0.5, 0.2193], ["Ga", 0.6667, 0.8333, 0.2193], ["Ga", 0.5, 0.0, 0.2193], ["Ga", 0.6667, 0.3333, 0.2193], ["Ga", 0.8333, 0.6667, 0.2193], ["Ga", 0.8333, 0.1667, 0.2193], ["N", 0.1667, 0.6667, 0.2328], ["N", 0.3333, 1.0, 0.2328], ["N", 0.1667, 0.1667, 0.2328], ["N", 0.3333, 0.5, 0.2328], ["N", 0.5, 0.8333, 0.2328], ["N", 0.5, 0.3333, 0.2328], ["N", 0.6667, 0.6667, 0.2328], ["N", 0.8333, 1.0, 0.2328], ["N", 0.6667, 0.1667, 0.2328], ["N", 0.8333, 0.5, 0.2328], ["N", 0.0, 0.8333, 0.2328], ["N", 1.0, 0.3333, 0.2328], ["H", 0.3333, 1.0, 0.2543], ["H", 0.1667, 0.1667, 0.2543], ["H", 0.3333, 0.5, 0.2543], ["H", 0.5, 0.8333, 0.2543], ["H", 0.6667, 0.6667, 0.2543], ["H", 0.6667, 0.1667, 0.2543], ["H", 0.8333, 0.5, 0.2543], ["H", 0.0, 0.8333, 0.2543], ["H", 1.0, 0.3333, 0.2543], ["O", 0.9812, 0.4916, 0.633], ["N", 0.5613, 0.4005, 0.759], ["O", 0.4159, 0.5392, 0.7427], ["O", 0.2004, 0.8141, 0.6318], ["O", 0.2849, 0.3384, 0.8527], ["N", 0.7007, 0.9092, 0.8459], ["Y", 0.8524, 0.5476, 0.66], ["Hf", 0.6916, 0.0109, 0.9415], ["N", 0.9647, 0.965, 0.7334], ["Y", 0.5617, 0.185, 0.6543], ["O", 0.9473, 0.6027, 0.7035], ["N", 0.6485, 0.8275, 0.9595], ["Hf", 0.6674, 0.1958, 0.8829], ["O", 0.0648, 0.7891, 0.7517], ["N", 0.5064, 0.2231, 0.8995], ["N", 0.0875, 0.8587, 0.8123], ["O", 0.7098, 0.4164, 0.8607], ["Hf", 0.6497, 0.663, 0.9396], ["O", 0.5102, 0.1247, 0.7319], ["Y", 0.1128, 0.6879, 0.7894], ["Y", 0.3201, 0.3178, 0.7702], ["O", 0.5515, 0.7078, 0.7905], ["O", 0.1002, 0.085, 0.6706], ["Hf", 0.9879, 0.2995, 0.937], ["Y", 0.5899, 0.2128, 0.7748], ["Hf", 0.0934, 0.2765, 0.8677], ["O", 0.8297, 0.3183, 0.9138], ["Y", 0.8219, 0.0622, 0.7617], ["N", 0.6902, 0.5222, 0.6245], ["N", 0.0101, 0.0581, 0.8707], ["Hf", 0.9262, 0.7838, 0.7123], ["O", 0.4787, 0.5122, 0.9621], ["O", 0.8533, 0.7731, 0.6724], ["O", 0.2032, 0.3545, 0.6909], ["O", 0.4307, 0.2437, 0.8048], ["O", 0.3466, 0.8124, 0.7369], ["O", 0.4775, 0.4763, 0.6825], ["O", 0.2236, 0.4152, 0.7962], ["O", 0.7275, 0.8648, 0.6311], ["Y", 0.343, 0.7398, 0.6526], ["Y", 0.8754, 0.3599, 0.7182], ["Hf", 0.0368, 0.3781, 0.7816], ["O", 0.856, 0.7535, 0.8505], ["O", 0.6506, 0.3327, 0.96], ["O", 0.1857, 0.0779, 0.7768], ["Y", 0.3438, 0.5494, 0.8312], ["O", 0.985, 0.4917, 0.8101], ["Hf", 0.7111, 0.5907, 0.8756], ["O", 0.3807, 0.9786, 0.7796], ["N", 0.8702, 0.2248, 0.8624], ["O", 0.1173, 0.858, 0.8883], ["O", 0.1727, 0.3318, 0.6299], ["O", 0.1583, 0.8686, 0.7012], ["Hf", 0.0778, 0.1689, 0.7152], ["Y", 0.2729, 0.0111, 0.7375], ["O", 0.5181, 0.0182, 0.9608], ["Y", 0.3343, 0.3561, 0.9313], ["Hf", 0.6237, 0.6053, 0.7594], ["O", 0.3144, 0.7172, 0.8031], ["Hf", 0.8056, 0.9839, 0.8836], ["N", 0.9102, 0.1837, 0.6956], ["Y", 0.8782, 0.0151, 0.6613], ["O", 0.55, 0.5239, 0.9077], ["N", 0.3749, 0.166, 0.63], ["O", 0.6269, 0.0187, 0.7908], ["N", 0.8753, 0.5997, 0.9022], ["Hf", 0.4718, 0.8355, 0.776], ["O", 0.8902, 0.0879, 0.9242], ["Y", 0.4603, 0.2947, 0.8516], ["O", 0.1426, 0.3339, 0.9079], ["Y", 0.3108, 0.2941, 0.6576], ["O", 0.731, 0.6555, 0.7244], ["N", 0.3295, 0.1769, 0.9564], ["O", 0.772, 0.7966, 0.9054], ["Y", 0.5287, 0.9429, 0.71], ["N", 0.7155, 0.3517, 0.6839], ["O", 0.4532, 0.962, 0.6665], ["Hf", 0.709, 0.7559, 0.8224], ["N", 0.5683, 0.5747, 0.8436], ["O", 0.795, 0.6959, 0.7856], ["O", 0.8251, 0.1808, 0.9658], ["O", 0.6014, 0.1462, 0.8413], ["N", 0.071, 0.5266, 0.75], ["Y", 0.0417, 0.3607, 0.6592], ["N", 0.6379, 0.0169, 0.9015], ["Hf", 0.8315, 0.4772, 0.9366], ["Y", 0.6146, 0.6636, 0.6541], ["O", 0.1459, 0.4814, 0.8566], ["O", 0.2774, 0.0716, 0.8483], ["O", 0.3994, 0.173, 0.6831], ["O", 0.0574, 0.2491, 0.7516], ["O", 0.859, 0.9494, 0.7956], ["Hf", 0.742, 0.0918, 0.8281], ["N", 0.8181, 0.6576, 0.9575], ["O", 0.155, 0.3255, 0.9619], ["O", 0.6235, 0.8935, 0.7434], ["O", 0.7954, 0.2608, 0.7569], ["N", 0.207, 0.5964, 0.6871], ["Hf", 0.4906, 0.1679, 0.9396], ["O", 0.5021, 0.7398, 0.6853], ["N", 0.4373, 0.6322, 0.6251], ["O", 0.9023, 0.2041, 0.8017], ["N", 0.9962, 0.4826, 0.9569], ["Hf", 0.9811, 0.8875, 0.7784], ["Y", 0.5354, 0.3392, 0.7121], ["Hf", 0.1453, 0.6757, 0.7197], ["O", 0.8664, 0.1718, 0.634], ["Hf", 0.2853, 0.0349, 0.8076], ["O", 0.2834, 0.2161, 0.7283], ["Y", 0.231, 0.9801, 0.661], ["Hf", 0.36, 0.5477, 0.7037], ["Y", 0.9408, 0.464, 0.8557], ["Y", 0.9731, 0.8098, 0.92], ["Hf", 0.0691, 0.9236, 0.8553]]}, "structure_after_r2scan": {"lattice_angstrom": [[9.567, 5.524, 0.0], [-9.567, 5.524, 0.0], [0.0, 0.0, 47.376]], "sites_fractional": [["Ga", 0.0016, 0.4986, 0.5938], ["Ga", 0.1748, 0.826, 0.5938], ["Ga", 0.9988, 0.9967, 0.5857], ["Ga", 0.1687, 0.3321, 0.5916], ["Ga", 0.3479, 0.6565, 0.5918], ["Ga", 0.3425, 0.1694, 0.5925], ["Ga", 0.5019, 0.5182, 0.5949], ["Ga", 0.6709, 0.8373, 0.5943], ["Ga", 0.4999, 0.0068, 0.5862], ["Ga", 0.6675, 0.3686, 0.5947], ["Ga", 0.817, 0.653, 0.5937], ["Ga", 0.8418, 0.1709, 0.5958], ["N", 0.1752, 0.6609, 0.5798], ["N", 0.3295, 0.9956, 0.577], ["N", 0.1684, 0.1629, 0.5787], ["N", 0.3304, 0.4902, 0.5758], ["N", 0.5068, 0.8416, 0.5791], ["N", 0.4991, 0.3448, 0.5782], ["N", 0.6682, 0.6755, 0.5776], ["N", 0.8352, 0.0051, 0.5782], ["N", 0.6707, 0.1798, 0.5837], ["N", 0.8426, 0.5045, 0.5773], ["N", 0.9989, 0.8255, 0.5821], ["N", 0.0011, 0.333, 0.5792], ["Ga", 0.1676, 0.6645, 0.5385], ["Ga", 0.3313, 0.9994, 0.5366], ["Ga", 0.1688, 0.1685, 0.5373], ["Ga", 0.3336, 0.4983, 0.5364], ["Ga", 0.5009, 0.8329, 0.5374], ["Ga", 0.5003, 0.3361, 0.538], ["Ga", 0.6659, 0.6669, 0.5376], ["Ga", 0.8314, 0.0006, 0.5373], ["Ga", 0.6698, 0.1717, 0.5386], ["Ga", 0.8348, 0.5003, 0.5373], ["Ga", 0.9992, 0.8294, 0.5381], ["Ga", 0.0005, 0.3341, 0.5383], ["N", 0.0, 0.5, 0.5239], ["N", 0.1667, 0.8333, 0.5239], ["N", 0.0, 0.0, 0.5239], ["N", 0.1667, 0.3333, 0.5239], ["N", 0.3333, 0.6667, 0.5239], ["N", 0.3333, 0.1667, 0.5239], ["N", 0.5, 0.5, 0.5239], ["N", 0.6667, 0.8333, 0.5239], ["N", 0.5, 0.0, 0.5239], ["N", 0.6667, 0.3333, 0.5239], ["N", 0.8333, 0.6667, 0.5239], ["N", 0.8333, 0.1667, 0.5239], ["Ga", 0.0, 0.5, 0.4826], ["Ga", 0.1667, 0.8333, 0.4826], ["Ga", 0.0, 0.0, 0.4826], ["Ga", 0.1667, 0.3333, 0.4826], ["Ga", 0.3333, 0.6667, 0.4826], ["Ga", 0.3333, 0.1667, 0.4826], ["Ga", 0.5, 0.5, 0.4826], ["Ga", 0.6667, 0.8333, 0.4826], ["Ga", 0.5, 0.0, 0.4826], ["Ga", 0.6667, 0.3333, 0.4826], ["Ga", 0.8333, 0.6667, 0.4826], ["Ga", 0.8333, 0.1667, 0.4826], ["N", 0.1667, 0.6667, 0.4691], ["N", 0.3333, 1.0, 0.4691], ["N", 0.1667, 0.1667, 0.4691], ["N", 0.3333, 0.5, 0.4691], ["N", 0.5, 0.8333, 0.4691], ["N", 0.5, 0.3333, 0.4691], ["N", 0.6667, 0.6667, 0.4691], ["N", 0.8333, 1.0, 0.4691], ["N", 0.6667, 0.1667, 0.4691], ["N", 0.8333, 0.5, 0.4691], ["N", 0.0, 0.8333, 0.4691], ["N", 1.0, 0.3333, 0.4691], ["Ga", 0.1667, 0.6667, 0.4278], ["Ga", 0.3333, 1.0, 0.4278], ["Ga", 0.1667, 0.1667, 0.4278], ["Ga", 0.3333, 0.5, 0.4278], ["Ga", 0.5, 0.8333, 0.4278], ["Ga", 0.5, 0.3333, 0.4278], ["Ga", 0.6667, 0.6667, 0.4278], ["Ga", 0.8333, 1.0, 0.4278], ["Ga", 0.6667, 0.1667, 0.4278], ["Ga", 0.8333, 0.5, 0.4278], ["Ga", 0.0, 0.8333, 0.4278], ["Ga", 1.0, 0.3333, 0.4278], ["N", 0.0, 0.5, 0.4143], ["N", 0.1667, 0.8333, 0.4143], ["N", 0.0, 0.0, 0.4143], ["N", 0.1667, 0.3333, 0.4143], ["N", 0.3333, 0.6667, 0.4143], ["N", 0.3333, 0.1667, 0.4143], ["N", 0.5, 0.5, 0.4143], ["N", 0.6667, 0.8333, 0.4143], ["N", 0.5, 0.0, 0.4143], ["N", 0.6667, 0.3333, 0.4143], ["N", 0.8333, 0.6667, 0.4143], ["N", 0.8333, 0.1667, 0.4143], ["Ga", 0.0, 0.5, 0.3729], ["Ga", 0.1667, 0.8333, 0.3729], ["Ga", 0.0, 0.0, 0.3729], ["Ga", 0.1667, 0.3333, 0.3729], ["Ga", 0.3333, 0.6667, 0.3729], ["Ga", 0.3333, 0.1667, 0.3729], ["Ga", 0.5, 0.5, 0.3729], ["Ga", 0.6667, 0.8333, 0.3729], ["Ga", 0.5, 0.0, 0.3729], ["Ga", 0.6667, 0.3333, 0.3729], ["Ga", 0.8333, 0.6667, 0.3729], ["Ga", 0.8333, 0.1667, 0.3729], ["N", 0.1667, 0.6667, 0.3594], ["N", 0.3333, 1.0, 0.3594], ["N", 0.1667, 0.1667, 0.3594], ["N", 0.3333, 0.5, 0.3594], ["N", 0.5, 0.8333, 0.3594], ["N", 0.5, 0.3333, 0.3594], ["N", 0.6667, 0.6667, 0.3594], ["N", 0.8333, 1.0, 0.3594], ["N", 0.6667, 0.1667, 0.3594], ["N", 0.8333, 0.5, 0.3594], ["N", 0.0, 0.8333, 0.3594], ["N", 1.0, 0.3333, 0.3594], ["H", 0.3333, 1.0, 0.3379], ["H", 0.1667, 0.1667, 0.3379], ["H", 0.3333, 0.5, 0.3379], ["H", 0.5, 0.8333, 0.3379], ["H", 0.6667, 0.6667, 0.3379], ["H", 0.6667, 0.1667, 0.3379], ["H", 0.8333, 0.5, 0.3379], ["H", 0.0, 0.8333, 0.3379], ["H", 1.0, 0.3333, 0.3379], ["Ga", 0.9953, 0.4925, 0.9952], ["Ga", 0.1674, 0.8348, 0.0062], ["Ga", 0.998, 0.002, 0.0063], ["Ga", 0.162, 0.3322, 0.9992], ["Ga", 0.3337, 0.6657, 0.0057], ["Ga", 0.3309, 0.1699, 0.995], ["Ga", 0.4973, 0.4982, 0.9997], ["Ga", 0.6621, 0.8265, 0.998], ["Ga", 0.5019, 0.0015, 1.0], ["Ga", 0.6632, 0.3323, 0.9993], ["Ga", 0.8254, 0.6588, 0.9964], ["Ga", 0.8322, 0.1713, 0.0031], ["N", 0.1638, 0.6646, 0.0126], ["N", 0.3336, 0.0027, 0.0128], ["N", 0.167, 0.1669, 0.0134], ["N", 0.3296, 0.4978, 0.0139], ["N", 0.4985, 0.8338, 0.014], ["N", 0.4956, 0.3313, 0.0131], ["N", 0.6647, 0.6643, 0.0137], ["N", 0.8288, 0.9972, 0.0139], ["N", 0.6625, 0.1672, 0.0149], ["N", 0.8331, 0.4985, 0.0126], ["N", 0.9967, 0.8312, 0.0126], ["N", 0.0013, 0.3359, 0.0146], ["Ga", 0.1644, 0.6638, 0.0553], ["Ga", 0.3358, 0.0034, 0.0546], ["Ga", 0.1693, 0.1688, 0.0548], ["Ga", 0.3334, 0.4982, 0.0552], ["Ga", 0.5015, 0.8349, 0.0551], ["Ga", 0.5, 0.3332, 0.0538], ["Ga", 0.6665, 0.6661, 0.0541], ["Ga", 0.8309, 0.9994, 0.0553], ["Ga", 0.666, 0.168, 0.0551], ["Ga", 0.833, 0.4993, 0.0534], ["Ga", 0.9971, 0.831, 0.0555], ["Ga", 0.0009, 0.3348, 0.0547], ["N", 0.0, 0.5, 0.0683], ["N", 0.1667, 0.8333, 0.0683], ["N", 0.0, 0.0, 0.0683], ["N", 0.1667, 0.3333, 0.0683], ["N", 0.3333, 0.6667, 0.0683], ["N", 0.3333, 0.1667, 0.0683], ["N", 0.5, 0.5, 0.0683], ["N", 0.6667, 0.8333, 0.0683], ["N", 0.5, 0.0, 0.0683], ["N", 0.6667, 0.3333, 0.0683], ["N", 0.8333, 0.6667, 0.0683], ["N", 0.8333, 0.1667, 0.0683], ["Ga", 0.0, 0.5, 0.1096], ["Ga", 0.1667, 0.8333, 0.1096], ["Ga", 0.0, 0.0, 0.1096], ["Ga", 0.1667, 0.3333, 0.1096], ["Ga", 0.3333, 0.6667, 0.1096], ["Ga", 0.3333, 0.1667, 0.1096], ["Ga", 0.5, 0.5, 0.1096], ["Ga", 0.6667, 0.8333, 0.1096], ["Ga", 0.5, 0.0, 0.1096], ["Ga", 0.6667, 0.3333, 0.1096], ["Ga", 0.8333, 0.6667, 0.1096], ["Ga", 0.8333, 0.1667, 0.1096], ["N", 0.1667, 0.6667, 0.1232], ["N", 0.3333, 1.0, 0.1232], ["N", 0.1667, 0.1667, 0.1232], ["N", 0.3333, 0.5, 0.1232], ["N", 0.5, 0.8333, 0.1232], ["N", 0.5, 0.3333, 0.1232], ["N", 0.6667, 0.6667, 0.1232], ["N", 0.8333, 1.0, 0.1232], ["N", 0.6667, 0.1667, 0.1232], ["N", 0.8333, 0.5, 0.1232], ["N", 0.0, 0.8333, 0.1232], ["N", 1.0, 0.3333, 0.1232], ["Ga", 0.1667, 0.6667, 0.1645], ["Ga", 0.3333, 1.0, 0.1645], ["Ga", 0.1667, 0.1667, 0.1645], ["Ga", 0.3333, 0.5, 0.1645], ["Ga", 0.5, 0.8333, 0.1645], ["Ga", 0.5, 0.3333, 0.1645], ["Ga", 0.6667, 0.6667, 0.1645], ["Ga", 0.8333, 1.0, 0.1645], ["Ga", 0.6667, 0.1667, 0.1645], ["Ga", 0.8333, 0.5, 0.1645], ["Ga", 0.0, 0.8333, 0.1645], ["Ga", 1.0, 0.3333, 0.1645], ["N", 0.0, 0.5, 0.178], ["N", 0.1667, 0.8333, 0.178], ["N", 0.0, 0.0, 0.178], ["N", 0.1667, 0.3333, 0.178], ["N", 0.3333, 0.6667, 0.178], ["N", 0.3333, 0.1667, 0.178], ["N", 0.5, 0.5, 0.178], ["N", 0.6667, 0.8333, 0.178], ["N", 0.5, 0.0, 0.178], ["N", 0.6667, 0.3333, 0.178], ["N", 0.8333, 0.6667, 0.178], ["N", 0.8333, 0.1667, 0.178], ["Ga", 0.0, 0.5, 0.2193], ["Ga", 0.1667, 0.8333, 0.2193], ["Ga", 0.0, 0.0, 0.2193], ["Ga", 0.1667, 0.3333, 0.2193], ["Ga", 0.3333, 0.6667, 0.2193], ["Ga", 0.3333, 0.1667, 0.2193], ["Ga", 0.5, 0.5, 0.2193], ["Ga", 0.6667, 0.8333, 0.2193], ["Ga", 0.5, 0.0, 0.2193], ["Ga", 0.6667, 0.3333, 0.2193], ["Ga", 0.8333, 0.6667, 0.2193], ["Ga", 0.8333, 0.1667, 0.2193], ["N", 0.1667, 0.6667, 0.2328], ["N", 0.3333, 1.0, 0.2328], ["N", 0.1667, 0.1667, 0.2328], ["N", 0.3333, 0.5, 0.2328], ["N", 0.5, 0.8333, 0.2328], ["N", 0.5, 0.3333, 0.2328], ["N", 0.6667, 0.6667, 0.2328], ["N", 0.8333, 1.0, 0.2328], ["N", 0.6667, 0.1667, 0.2328], ["N", 0.8333, 0.5, 0.2328], ["N", 0.0, 0.8333, 0.2328], ["N", 1.0, 0.3333, 0.2328], ["H", 0.3333, 1.0, 0.2543], ["H", 0.1667, 0.1667, 0.2543], ["H", 0.3333, 0.5, 0.2543], ["H", 0.5, 0.8333, 0.2543], ["H", 0.6667, 0.6667, 0.2543], ["H", 0.6667, 0.1667, 0.2543], ["H", 0.8333, 0.5, 0.2543], ["H", 0.0, 0.8333, 0.2543], ["H", 1.0, 0.3333, 0.2543], ["O", 0.982, 0.4864, 0.6328], ["N", 0.5659, 0.393, 0.7589], ["O", 0.4204, 0.5301, 0.7422], ["O", 0.2067, 0.8123, 0.6313], ["O", 0.2886, 0.3331, 0.8526], ["N", 0.7034, 0.9034, 0.8457], ["Y", 0.8544, 0.542, 0.6605], ["Hf", 0.6934, 0.0053, 0.9415], ["N", 0.9672, 0.9591, 0.7333], ["Y", 0.5672, 0.1798, 0.6551], ["O", 0.9527, 0.5995, 0.7027], ["N", 0.6426, 0.818, 0.9595], ["Hf", 0.6694, 0.1908, 0.8826], ["O", 0.0649, 0.7812, 0.7514], ["N", 0.5097, 0.2217, 0.9002], ["N", 0.0911, 0.8515, 0.8126], ["O", 0.7121, 0.4094, 0.8607], ["Hf", 0.6504, 0.6586, 0.9388], ["O", 0.5105, 0.1166, 0.7317], ["Y", 0.116, 0.6814, 0.7893], ["Y", 0.323, 0.3093, 0.7705], ["O", 0.5559, 0.7009, 0.7903], ["O", 0.105, 0.08, 0.6693], ["Hf", 0.9897, 0.2925, 0.9358], ["Y", 0.5928, 0.2048, 0.7746], ["Hf", 0.0961, 0.2686, 0.8671], ["O", 0.8367, 0.3167, 0.9135], ["Y", 0.8245, 0.0551, 0.7615], ["N", 0.6953, 0.5214, 0.6243], ["N", 0.0112, 0.0509, 0.8712], ["Hf", 0.9284, 0.7774, 0.7127], ["O", 0.48, 0.5051, 0.9618], ["O", 0.8556, 0.7725, 0.6727], ["O", 0.208, 0.3483, 0.6909], ["O", 0.4347, 0.2357, 0.8045], ["O", 0.348, 0.8044, 0.7369], ["O", 0.4819, 0.471, 0.6819], ["O", 0.2283, 0.4082, 0.7962], ["O", 0.7361, 0.8612, 0.6306], ["Y", 0.3474, 0.7351, 0.6531], ["Y", 0.8794, 0.3543, 0.7186], ["Hf", 0.0422, 0.3719, 0.7819], ["O", 0.8576, 0.7482, 0.8514], ["O", 0.6505, 0.3268, 0.9601], ["O", 0.1899, 0.0699, 0.777], ["Y", 0.3472, 0.5447, 0.8315], ["O", 0.9889, 0.4857, 0.81], ["Hf", 0.7107, 0.5832, 0.8752], ["O", 0.3816, 0.9679, 0.7797], ["N", 0.8703, 0.2152, 0.8626], ["O", 0.1219, 0.853, 0.8884], ["O", 0.1812, 0.334, 0.63], ["O", 0.1628, 0.8637, 0.7014], ["Hf", 0.0825, 0.1631, 0.7158], ["Y", 0.2745, 0.0021, 0.7381], ["O", 0.5205, 0.0123, 0.9615], ["Y", 0.3375, 0.3507, 0.9296], ["Hf", 0.6281, 0.5968, 0.7598], ["O", 0.3171, 0.708, 0.8029], ["Hf", 0.8072, 0.9786, 0.883], ["N", 0.9166, 0.181, 0.6952], ["Y", 0.8824, 0.0105, 0.6622], ["O", 0.5478, 0.5184, 0.9075], ["N", 0.3825, 0.1627, 0.6295], ["O", 0.6294, 0.012, 0.7904], ["N", 0.8741, 0.5938, 0.9025], ["Hf", 0.475, 0.8276, 0.776], ["O", 0.8926, 0.0817, 0.925], ["Y", 0.4647, 0.2911, 0.8506], ["O", 0.1444, 0.3267, 0.9074], ["Y", 0.3136, 0.2866, 0.6579], ["O", 0.7331, 0.6465, 0.7243], ["N", 0.329, 0.1697, 0.9559], ["O", 0.7688, 0.7909, 0.9053], ["Y", 0.53, 0.9373, 0.7106], ["N", 0.7192, 0.3464, 0.6836], ["O", 0.4597, 0.9569, 0.6663], ["Hf", 0.7121, 0.7494, 0.8222], ["N", 0.5714, 0.5664, 0.843], ["O", 0.7995, 0.6883, 0.7857], ["O", 0.8258, 0.1788, 0.9655], ["O", 0.601, 0.1363, 0.8418], ["N", 0.0732, 0.5185, 0.7496], ["Y", 0.0463, 0.3573, 0.6599], ["N", 0.6372, 0.013, 0.9023], ["Hf", 0.8329, 0.4722, 0.9362], ["Y", 0.6214, 0.6622, 0.6551], ["O", 0.1464, 0.4732, 0.8563], ["O", 0.2786, 0.0678, 0.8482], ["O", 0.404, 0.1678, 0.6827], ["O", 0.0606, 0.2425, 0.7517], ["O", 0.861, 0.9418, 0.7953], ["Hf", 0.7437, 0.085, 0.8277], ["N", 0.8197, 0.6544, 0.9573], ["O", 0.1569, 0.3214, 0.9614], ["O", 0.6254, 0.886, 0.7431], ["O", 0.7954, 0.2505, 0.7562], ["N", 0.2109, 0.5902, 0.6866], ["Hf", 0.4906, 0.1592, 0.9393], ["O", 0.5059, 0.7342, 0.685], ["N", 0.4456, 0.6334, 0.6243], ["O", 0.9049, 0.1974, 0.8013], ["N", 0.001, 0.4819, 0.9566], ["Hf", 0.9846, 0.8808, 0.7787], ["Y", 0.5377, 0.3333, 0.7126], ["Hf", 0.1481, 0.6678, 0.7197], ["O", 0.8724, 0.1671, 0.6337], ["Hf", 0.2894, 0.0274, 0.808], ["O", 0.2868, 0.2077, 0.7282], ["Y", 0.2356, 0.9747, 0.6617], ["Hf", 0.3645, 0.5408, 0.7036], ["Y", 0.9432, 0.4569, 0.8553], ["Y", 0.9718, 0.8045, 0.9186], ["Hf", 0.0732, 0.9191, 0.8555]]}, "definitions": "The barrier for holes is the channel's valence edge less the insulator's, and that for electrons is the insulator's conduction edge less the channel's. By our own rule, the glass's valence edge passes over one filled level for every 20 anions, which in oxides usually puts it 0.2 to 0.7 eV under the highest, and with nitrogen can put it further. Its conduction edge passes over up to as many empty levels that are spread over fewer than ten atoms.", "run_times": ["r²SCAN and HSE06 on the channel's crystal (4 atoms): 11 s on 16 vCPUs (Intel Xeon).", "melt, quench and vibrations of the glass with PET-MAD, 6 runs (101 atoms): 1,711 to 2,421 s each on 4 vCPUs (AMD EPYC).", "r²SCAN relaxation of the glass in the DFT code, 6 runs (101 atoms): 161 to 929 s each on 16 vCPUs (AMD EPYC, Intel Xeon).", "levels of the glass in the DFT code, once with HSE06 and twice with dielectric-dependent PBE0, 6 runs (101 atoms): 604 to 1,437 s each on 16 vCPUs (AMD EPYC, Intel Xeon).", "melt and quench of the insulator on the channel with PET-MAD, 10 runs (282 atoms): 1,095 to 2,235 s each on 16 vCPUs (AMD EPYC, Intel Xeon).", "r²SCAN relaxation of the stack in the DFT code, 10 runs (372 atoms): 443 to 841 s each on 16 vCPUs (AMD EPYC, Intel Xeon)."]}